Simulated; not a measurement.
{"material": "amorphous Hf₀.₈Zr₀.₂O₁.₄₅N₀.₃₆ on Si", "family": "amorphous insulators on silicon, germanium and other cubic channels", "design": {"channel": "Si", "host": "Hf", "guest": "Zr", "share": 0.2, "nitrogen": 0.2}, "what": "one periodic stack of amorphous Hf₀.₈Zr₀.₂O₁.₄₅N₀.₃₆ and Si(001), with two interfaces", "formula": "Hf32Zr8N18O69Si88", "method": "A stack is periodic, with two abrupt interfaces on Si(001), and has no native oxide, interlayer, hydrogen or fixed charge. The insulator has just enough extra anions to take the electrons of the faces' cut bonds. The insulator was melted and quenched between the faces by the learned potential PET-MAD, with every mass set to 25 u, under restraints that keep the channel whole, its back bonds free of anions, the anions apart and the film unpolarised. Then r²SCAN relaxed it for up to about eight steps at one k-point, with the channel's inner planes held, and lined up the two sides by the potentials at their atoms. The insulator's edges are medians over 6 cells of the glass alone, which PET-MAD quenched and r²SCAN relaxed. They are from PBE0 with 1/ε∞ of exact exchange, in one snapshot of PET-MAD's zero-point and 300 K vibrations. The channel's edges are HSE06's at r²SCAN's lattice, with the valence edge raised as spin–orbit coupling raises r²SCAN's. The code is our DFT code, but for the channel's lattice and spin–orbit shift and the glass's ε∞, which are VASP's.", "check_against_measurements": {"summary": "This method failed its check, against internal photoemission from one group on 12 channels and photoemission from seven groups on silicon. Between channels, a change in the insulator's conduction edge over the channel's valence edge was 0.68 eV off (root mean square), where 0.5 was allowed and predicting no change gives 0.70. A change of insulator was 0.69 eV off for electrons, against 0.64, and 0.87 for holes, against 0.92. Without silica, both were about twice as far off as predicting no change. Against internal photoemission, the conduction edges of insulators other than silica lay 0.5 eV too low on silicon, on average, and 0.5 eV too high on germanium. Barriers for holes were 0.7 eV too high on average, and Al₂O₃'s and HfO₂'s on silicon 0.9 to 2.3 eV too high. Nine of the alloy channels weren't compared, SiGe among them. The channel's gap, which the barrier for electrons subtracts, is unchecked, as are the density, the permittivity and the bonds.", "properties": {}}, "caveats": ["The potential feels no long-range field, and it sets where the ions near the interface end up, and so the interface's dipole. Melting eight pairs again in r²SCAN moved their mean barriers by up to 0.7 eV, and the standard errors leave that out.", "A stack has a gap if r²SCAN gives it over 0.3 eV at its one k-point. The others are averaged in, and the mean is unsound if they are the majority.", "By our own rule, a cell is partly crystallised if its cations' strongest Bragg peak is over half a perfect crystal's. Glassy ones have 0.15 to 0.4 of it, and some lie between.", "The hybrid's gaps of these glasses can miss those of real films by about 2 eV either way. Silica's is 9.9 eV against a measured 8.9 (Afanas'ev and Stesmans, 2000)."], "against_photoemission": "This very pair wasn't compared. In the check's HfO₂ on Si, the insulator's conduction edge over the channel's valence edge is 0.65 eV below the median of 3 series of measurements (whose values span 0.1 eV), and the barrier for holes is 1.12 eV above the median of 6 series of measurements (whose values span 0.6 eV). In the check's Hf₀.₉Si₀.₁O₂ on Si, the insulator's conduction edge over the channel's valence edge is 0.25 eV below one group's measured value, and the barrier for holes is 0.63 eV above one group's measured value. Nitrogen moves the valence edge, and this design may miss by another amount.", "this_stack": {"electron_barrier_ev": 0.639, "hole_barrier_ev": 2.88, "r2scan_gap_at_one_k_point_ev": 1.187}, "mean_of_all_stacks": {"electron_barrier_ev": 0.826, "hole_barrier_ev": 2.692, "percent_with_a_gap": 100.0}, "partly_crystallised": false, "strongest_bragg_peak_of_the_cations": 0.224, "mean_atom_of_the_channel_faces": {"bonds_to_insulator_anions": 2.0, "bonds_to_insulator_cations": 0.0, "bonds_along_the_face": 0.0, "share_with_under_four_bonds": 0.0}, "largest_force_left_ev_angstrom": 0.199, "quench_ps": 13.8, "structure_from_learned_potential": {"lattice_angstrom": [[10.88, 0.0, 0.0], [0.0, 10.88, 0.0], [0.0, 0.0, 29.675]], "sites_fractional": [["Si", 0.058, 0.0371, 0.464], ["Si", 0.2648, 0.2288, 0.464], ["Si", 0.0067, 0.5054, 0.4645], ["Si", 0.2225, 0.7169, 0.4703], ["Si", 0.5163, 0.0202, 0.4543], ["Si", 0.7265, 0.2225, 0.4571], ["Si", 0.5201, 0.5271, 0.4583], ["Si", 0.7451, 0.744, 0.4482], ["Si", 0.1336, 0.3707, 0.4201], ["Si", 0.3793, 0.1277, 0.408], ["Si", 0.1333, 0.8728, 0.4193], ["Si", 0.3673, 0.6265, 0.4166], ["Si", 0.6232, 0.3739, 0.4137], ["Si", 0.8929, 0.1284, 0.4169], ["Si", 0.6235, 0.8794, 0.4083], ["Si", 0.8851, 0.6187, 0.4109], ["Si", 0.0054, 0.2562, 0.3689], ["Si", 0.2509, 0.9954, 0.3677], ["Si", 0.0065, 0.7541, 0.3684], ["Si", 0.2486, 0.4974, 0.3696], ["Si", 0.502, 0.2547, 0.3651], ["Si", 0.7594, 0.0059, 0.3677], ["Si", 0.4939, 0.7491, 0.3671], ["Si", 0.7509, 0.4976, 0.3671], ["Si", 0.125, 0.125, 0.3208], ["Si", 0.375, 0.375, 0.3208], ["Si", 0.125, 0.625, 0.3208], ["Si", 0.375, 0.875, 0.3208], ["Si", 0.625, 0.125, 0.3208], ["Si", 0.875, 0.375, 0.3208], ["Si", 0.625, 0.625, 0.3208], ["Si", 0.875, 0.875, 0.3208], ["Si", 0.0, 0.0, 0.275], ["Si", 0.25, 0.25, 0.275], ["Si", 0.0, 0.5, 0.275], ["Si", 0.25, 0.75, 0.275], ["Si", 0.5, 0.0, 0.275], ["Si", 0.75, 0.25, 0.275], ["Si", 0.5, 0.5, 0.275], ["Si", 0.75, 0.75, 0.275], ["Si", 0.125, 0.375, 0.2291], ["Si", 0.375, 0.125, 0.2291], ["Si", 0.125, 0.875, 0.2291], ["Si", 0.375, 0.625, 0.2291], ["Si", 0.625, 0.375, 0.2291], ["Si", 0.875, 0.125, 0.2291], ["Si", 0.625, 0.875, 0.2291], ["Si", 0.875, 0.625, 0.2291], ["Si", 0.0, 0.25, 0.1833], ["Si", 0.25, 0.0, 0.1833], ["Si", 0.0, 0.75, 0.1833], ["Si", 0.25, 0.5, 0.1833], ["Si", 0.5, 0.25, 0.1833], ["Si", 0.75, 0.0, 0.1833], ["Si", 0.5, 0.75, 0.1833], ["Si", 0.75, 0.5, 0.1833], ["Si", 0.125, 0.125, 0.1375], ["Si", 0.375, 0.375, 0.1375], ["Si", 0.125, 0.625, 0.1375], ["Si", 0.375, 0.875, 0.1375], ["Si", 0.625, 0.125, 0.1375], ["Si", 0.875, 0.375, 0.1375], ["Si", 0.625, 0.625, 0.1375], ["Si", 0.875, 0.875, 0.1375], ["Si", 0.9998, 0.0032, 0.0926], ["Si", 0.2491, 0.2442, 0.0903], ["Si", 0.9951, 0.5069, 0.0909], ["Si", 0.2459, 0.7505, 0.0908], ["Si", 0.5015, 0.9985, 0.089], ["Si", 0.7469, 0.2509, 0.0913], ["Si", 0.4956, 0.5066, 0.092], ["Si", 0.7484, 0.7441, 0.0876], ["Si", 0.1107, 0.369, 0.0487], ["Si", 0.3774, 0.1228, 0.0412], ["Si", 0.1212, 0.8802, 0.0464], ["Si", 0.3664, 0.623, 0.0437], ["Si", 0.6208, 0.3828, 0.0478], ["Si", 0.8712, 0.1205, 0.0464], ["Si", 0.6156, 0.8626, 0.0404], ["Si", 0.8725, 0.6199, 0.0377], ["Si", 0.9644, 0.2695, 0.0], ["Si", 0.2684, 0.9727, 0.9977], ["Si", 0.9775, 0.7848, 0.9983], ["Si", 0.2573, 0.468, 0.0042], ["Si", 0.4819, 0.282, 0.0], ["Si", 0.7634, 0.9781, 0.0014], ["Si", 0.4672, 0.7538, 0.991], ["Si", 0.7556, 0.4661, 0.9929], ["O", 0.6834, 0.6692, 0.7707], ["O", 0.0489, 0.9032, 0.757], ["O", 0.0686, 0.7445, 0.9566], ["O", 0.1838, 0.0065, 0.6668], ["O", 0.6575, 0.6411, 0.6454], ["O", 0.2704, 0.972, 0.748], ["Hf", 0.8357, 0.9433, 0.9089], ["O", 0.4764, 0.2972, 0.7722], ["O", 0.8225, 0.6677, 0.7034], ["Hf", 0.3702, 0.1233, 0.7618], ["Hf", 0.7539, 0.5103, 0.7322], ["O", 0.0282, 0.4874, 0.7963], ["Hf", 0.4941, 0.6641, 0.7808], ["O", 0.999, 0.7589, 0.5759], ["O", 0.2123, 0.0256, 0.951], ["N", 0.7754, 0.788, 0.5013], ["Hf", 0.8077, 0.3787, 0.5567], ["O", 0.5631, 0.2548, 0.9553], ["O", 0.8932, 0.0222, 0.7065], ["O", 0.4978, 0.687, 0.9427], ["Hf", 0.3587, 0.91, 0.6905], ["N", 0.2367, 0.4943, 0.8714], ["O", 0.3878, 0.9502, 0.883], ["Hf", 0.3492, 0.3481, 0.8486], ["N", 0.9297, 0.5271, 0.6123], ["O", 0.8544, 0.258, 0.6076], ["N", 0.5545, 0.537, 0.7215], ["O", 0.4894, 0.0396, 0.5927], ["N", 0.5166, 0.434, 0.8578], ["Hf", 0.1163, 0.8676, 0.6193], ["N", 0.1783, 0.1144, 0.4887], ["O", 0.5165, 0.7666, 0.5672], ["O", 0.7046, 0.5236, 0.5688], ["O", 0.2638, 0.2576, 0.9005], ["O", 0.1014, 0.3337, 0.6163], ["Hf", 0.4965, 0.182, 0.6378], ["O", 0.9034, 0.7501, 0.7878], ["O", 0.3529, 0.1552, 0.8319], ["O", 0.7588, 0.5974, 0.8628], ["N", 0.4938, 0.5278, 0.515], ["O", 0.4422, 0.9818, 0.4999], ["Hf", 0.8939, 0.1653, 0.8299], ["O", 0.2176, 0.4288, 0.6983], ["Hf", 0.9391, 0.3729, 0.6527], ["Hf", 0.8498, 0.0835, 0.6399], ["O", 0.2163, 0.2046, 0.7332], ["O", 0.2184, 0.0031, 0.5793], ["N", 0.2837, 0.7842, 0.6315], ["Hf", 0.6141, 0.8972, 0.6044], ["O", 0.4407, 0.3543, 0.6723], ["Zr", 0.6342, 0.3098, 0.8224], ["N", 0.9476, 0.4636, 0.5166], ["Hf", 0.0415, 0.5773, 0.5602], ["O", 0.6844, 0.5126, 0.9473], ["Hf", 0.1114, 0.3586, 0.9106], ["Hf", 0.6289, 0.7536, 0.7004], ["O", 0.0051, 0.1944, 0.7727], ["Hf", 0.7286, 0.2281, 0.9271], ["Zr", 0.7522, 0.7572, 0.829], ["Hf", 0.6453, 0.6651, 0.5336], ["O", 0.3647, 0.8626, 0.9825], ["O", 0.5194, 0.8555, 0.6593], ["Hf", 0.1283, 0.6363, 0.9103], ["O", 0.748, 0.4088, 0.674], ["Hf", 0.585, 0.5798, 0.8963], ["O", 0.8748, 0.9837, 0.8246], ["Zr", 0.536, 0.0032, 0.8532], ["O", 0.1098, 0.0144, 0.851], ["Hf", 0.0252, 0.8665, 0.825], ["Zr", 0.2504, 0.0679, 0.8875], ["Zr", 0.087, 0.066, 0.7259], ["Zr", 0.6572, 0.0644, 0.7341], ["Hf", 0.093, 0.3495, 0.7507], ["N", 0.322, 0.2344, 0.604], ["O", 0.6016, 0.1647, 0.8698], ["O", 0.6376, 0.6325, 0.4624], ["O", 0.0164, 0.3035, 0.8563], ["O", 0.4681, 0.7991, 0.7367], ["O", 0.7512, 0.0122, 0.5832], ["N", 0.9921, 0.0144, 0.6033], ["N", 0.368, 0.2592, 0.5076], ["O", 0.1808, 0.505, 0.9576], ["O", 0.876, 0.1181, 0.8985], ["Hf", 0.8489, 0.6934, 0.6334], ["N", 0.5865, 0.3147, 0.5965], ["O", 0.4207, 0.5124, 0.6056], ["O", 0.2496, 0.3799, 0.79], ["N", 0.8702, 0.8827, 0.9746], ["O", 0.9119, 0.7979, 0.8757], ["O", 0.0575, 0.2441, 0.9575], ["O", 0.0128, 0.1914, 0.6729], ["O", 0.737, 0.1733, 0.783], ["O", 0.9941, 0.7934, 0.6659], ["O", 0.3682, 0.3764, 0.9863], ["O", 0.5275, 0.0265, 0.7865], ["Zr", 0.8735, 0.8996, 0.548], ["O", 0.1426, 0.7252, 0.8477], ["Hf", 0.3443, 0.0871, 0.5419], ["O", 0.7653, 0.4286, 0.7908], ["Hf", 0.3889, 0.4321, 0.7351], ["N", 0.4568, 0.0775, 0.7005], ["O", 0.7542, 0.8652, 0.6593], ["O", 0.949, 0.4253, 0.7173], ["O", 0.552, 0.7126, 0.8435], ["O", 0.7512, 0.7693, 0.5825], ["Hf", 0.347, 0.6837, 0.58], ["Hf", 0.1353, 0.1431, 0.6174], ["Hf", 0.4555, 0.3742, 0.5511], ["O", 0.6762, 0.1284, 0.669], ["O", 0.6827, 0.897, 0.8729], ["O", 0.7121, 0.0459, 0.9538], ["N", 0.781, 0.3173, 0.8662], ["O", 0.7128, 0.8895, 0.7446], ["N", 0.8349, 0.3356, 0.9745], ["N", 0.3305, 0.5923, 0.7697], ["Hf", 0.19, 0.5683, 0.8122], ["O", 0.2086, 0.5393, 0.5829], ["O", 0.2686, 0.7434, 0.5221], ["Zr", 0.5866, 0.4649, 0.6432], ["O", 0.6302, 0.1115, 0.4685], ["Hf", 0.2688, 0.4039, 0.6323], ["Hf", 0.8945, 0.8407, 0.7245], ["Hf", 0.887, 0.4596, 0.8461], ["O", 0.9938, 0.5208, 0.8991], ["O", 0.7536, 0.2826, 0.5061], ["O", 0.9732, 0.9773, 0.503], ["O", 0.1069, 0.6169, 0.4844]]}, "structure_after_r2scan": {"lattice_angstrom": [[10.88, 0.0, 0.0], [0.0, 10.88, 0.0], [0.0, 0.0, 29.675]], "sites_fractional": [["Si", 0.0584, 0.0379, 0.4633], ["Si", 0.2659, 0.2317, 0.4625], ["Si", 0.0091, 0.5072, 0.4627], ["Si", 0.2221, 0.7196, 0.4688], ["Si", 0.5174, 0.0212, 0.4544], ["Si", 0.7276, 0.2228, 0.4572], ["Si", 0.5167, 0.5276, 0.4582], ["Si", 0.7421, 0.7403, 0.446], ["Si", 0.1343, 0.3718, 0.4196], ["Si", 0.3807, 0.1284, 0.4081], ["Si", 0.1332, 0.8743, 0.419], ["Si", 0.3664, 0.6273, 0.4161], ["Si", 0.6221, 0.3733, 0.4145], ["Si", 0.8938, 0.1305, 0.4171], ["Si", 0.6228, 0.8799, 0.4081], ["Si", 0.8848, 0.618, 0.4101], ["Si", 0.0055, 0.2565, 0.3683], ["Si", 0.252, 0.9962, 0.3673], ["Si", 0.0069, 0.7545, 0.3679], ["Si", 0.2485, 0.4983, 0.3687], ["Si", 0.5029, 0.2546, 0.3648], ["Si", 0.7598, 0.0067, 0.3677], ["Si", 0.4942, 0.7497, 0.3667], ["Si", 0.7494, 0.4964, 0.3668], ["Si", 0.125, 0.125, 0.3208], ["Si", 0.375, 0.375, 0.3208], ["Si", 0.125, 0.625, 0.3208], ["Si", 0.375, 0.875, 0.3208], ["Si", 0.625, 0.125, 0.3208], ["Si", 0.875, 0.375, 0.3208], ["Si", 0.625, 0.625, 0.3208], ["Si", 0.875, 0.875, 0.3208], ["Si", 0.0, 0.0, 0.275], ["Si", 0.25, 0.25, 0.275], ["Si", 0.0, 0.5, 0.275], ["Si", 0.25, 0.75, 0.275], ["Si", 0.5, 0.0, 0.275], ["Si", 0.75, 0.25, 0.275], ["Si", 0.5, 0.5, 0.275], ["Si", 0.75, 0.75, 0.275], ["Si", 0.125, 0.375, 0.2291], ["Si", 0.375, 0.125, 0.2291], ["Si", 0.125, 0.875, 0.2291], ["Si", 0.375, 0.625, 0.2291], ["Si", 0.625, 0.375, 0.2291], ["Si", 0.875, 0.125, 0.2291], ["Si", 0.625, 0.875, 0.2291], ["Si", 0.875, 0.625, 0.2291], ["Si", 0.0, 0.25, 0.1833], ["Si", 0.25, 0.0, 0.1833], ["Si", 0.0, 0.75, 0.1833], ["Si", 0.25, 0.5, 0.1833], ["Si", 0.5, 0.25, 0.1833], ["Si", 0.75, 0.0, 0.1833], ["Si", 0.5, 0.75, 0.1833], ["Si", 0.75, 0.5, 0.1833], ["Si", 0.125, 0.125, 0.1375], ["Si", 0.375, 0.375, 0.1375], ["Si", 0.125, 0.625, 0.1375], ["Si", 0.375, 0.875, 0.1375], ["Si", 0.625, 0.125, 0.1375], ["Si", 0.875, 0.375, 0.1375], ["Si", 0.625, 0.625, 0.1375], ["Si", 0.875, 0.875, 0.1375], ["Si", 0.9996, 0.0024, 0.0928], ["Si", 0.2487, 0.2447, 0.0907], ["Si", 0.995, 0.5069, 0.0908], ["Si", 0.2463, 0.7497, 0.0912], ["Si", 0.5018, 0.9977, 0.0895], ["Si", 0.7477, 0.2505, 0.0916], ["Si", 0.4962, 0.5054, 0.0923], ["Si", 0.749, 0.7441, 0.0877], ["Si", 0.1103, 0.3687, 0.0488], ["Si", 0.3767, 0.1217, 0.0424], ["Si", 0.1195, 0.8775, 0.0468], ["Si", 0.3664, 0.6214, 0.0442], ["Si", 0.6209, 0.3811, 0.0484], ["Si", 0.8709, 0.1195, 0.0463], ["Si", 0.6161, 0.8628, 0.0407], ["Si", 0.8722, 0.6199, 0.037], ["Si", 0.9639, 0.2681, 0.0006], ["Si", 0.2683, 0.9709, 0.0004], ["Si", 0.9777, 0.7835, 0.9977], ["Si", 0.2582, 0.4667, 0.0048], ["Si", 0.4816, 0.2794, 0.0018], ["Si", 0.764, 0.9766, 0.0014], ["Si", 0.4674, 0.7534, 0.9926], ["Si", 0.754, 0.4647, 0.9937], ["O", 0.681, 0.678, 0.7677], ["O", 0.0457, 0.9066, 0.7577], ["O", 0.0686, 0.7437, 0.9557], ["O", 0.1843, 0.0085, 0.6669], ["O", 0.6511, 0.6428, 0.6455], ["O", 0.2689, 0.9651, 0.7479], ["Hf", 0.833, 0.9442, 0.9082], ["O", 0.4634, 0.2943, 0.7774], ["O", 0.8189, 0.6758, 0.7014], ["Hf", 0.3663, 0.1132, 0.7654], ["Hf", 0.7568, 0.5159, 0.7325], ["O", 0.022, 0.4843, 0.7962], ["Hf", 0.4933, 0.6566, 0.7785], ["O", 0.9968, 0.763, 0.5742], ["O", 0.2101, 0.0253, 0.9541], ["N", 0.7738, 0.7863, 0.4992], ["Hf", 0.8192, 0.3802, 0.5552], ["O", 0.5607, 0.2513, 0.9565], ["O", 0.9071, 0.0243, 0.7006], ["O", 0.5, 0.6882, 0.944], ["Hf", 0.3563, 0.9098, 0.6896], ["N", 0.2367, 0.4932, 0.8704], ["O", 0.3876, 0.9497, 0.8877], ["Hf", 0.3468, 0.3465, 0.8478], ["N", 0.9296, 0.5293, 0.6105], ["O", 0.8523, 0.2579, 0.6095], ["N", 0.5526, 0.5231, 0.7244], ["O", 0.4841, 0.0426, 0.593], ["N", 0.5129, 0.4338, 0.859], ["Hf", 0.1144, 0.8737, 0.6173], ["N", 0.1806, 0.1153, 0.4875], ["O", 0.513, 0.766, 0.5655], ["O", 0.7093, 0.5192, 0.5634], ["O", 0.2599, 0.2569, 0.8998], ["O", 0.0967, 0.3378, 0.6135], ["Hf", 0.4892, 0.1837, 0.6383], ["O", 0.8966, 0.7543, 0.7867], ["O", 0.3538, 0.1446, 0.8347], ["O", 0.7569, 0.5985, 0.8641], ["N", 0.4886, 0.5316, 0.5153], ["O", 0.4436, 0.9844, 0.5006], ["Hf", 0.8906, 0.1679, 0.8309], ["O", 0.2098, 0.4265, 0.6979], ["Hf", 0.9367, 0.3757, 0.6532], ["Hf", 0.8338, 0.0761, 0.636], ["O", 0.2212, 0.2021, 0.7374], ["O", 0.2142, 0.0098, 0.5793], ["N", 0.2824, 0.7888, 0.6301], ["Hf", 0.605, 0.8984, 0.601], ["O", 0.4312, 0.3525, 0.6735], ["Zr", 0.6333, 0.3156, 0.8232], ["N", 0.9533, 0.4637, 0.5152], ["Hf", 0.0427, 0.582, 0.5583], ["O", 0.681, 0.5059, 0.9473], ["Hf", 0.1101, 0.3579, 0.9117], ["Hf", 0.6302, 0.7634, 0.6987], ["O", 0.0031, 0.1925, 0.7742], ["Hf", 0.7265, 0.2283, 0.9283], ["Zr", 0.7472, 0.7564, 0.8294], ["Hf", 0.6431, 0.6626, 0.5325], ["O", 0.3642, 0.8615, 0.9842], ["O", 0.52, 0.865, 0.6583], ["Hf", 0.1319, 0.6353, 0.9102], ["O", 0.7471, 0.4156, 0.6739], ["Hf", 0.5833, 0.5786, 0.8969], ["O", 0.874, 0.9866, 0.8262], ["Zr", 0.5306, 0.0073, 0.8556], ["O", 0.1099, 0.0037, 0.8543], ["Hf", 0.021, 0.8643, 0.8251], ["Zr", 0.2479, 0.0648, 0.8908], ["Zr", 0.0897, 0.0681, 0.7263], ["Zr", 0.6473, 0.0707, 0.7348], ["Hf", 0.0857, 0.3457, 0.7483], ["N", 0.3184, 0.2396, 0.6033], ["O", 0.6015, 0.1676, 0.8704], ["O", 0.6355, 0.631, 0.4618], ["O", 0.0128, 0.3045, 0.8576], ["O", 0.465, 0.7921, 0.7337], ["O", 0.7455, 0.01, 0.5792], ["N", 0.9912, 0.0243, 0.6054], ["N", 0.3664, 0.2645, 0.5072], ["O", 0.184, 0.5036, 0.9574], ["O", 0.873, 0.1199, 0.8991], ["Hf", 0.8469, 0.6944, 0.6316], ["N", 0.5787, 0.3187, 0.6002], ["O", 0.4181, 0.5162, 0.607], ["O", 0.2376, 0.3781, 0.7903], ["N", 0.8707, 0.8827, 0.9743], ["O", 0.9053, 0.7976, 0.8749], ["O", 0.0562, 0.2428, 0.9578], ["O", 0.0349, 0.2167, 0.6804], ["O", 0.7314, 0.1773, 0.7834], ["O", 0.9927, 0.7936, 0.6639], ["O", 0.3682, 0.3737, 0.9875], ["O", 0.5267, 0.0177, 0.7881], ["Zr", 0.8675, 0.8946, 0.5437], ["O", 0.1366, 0.7204, 0.8466], ["Hf", 0.3359, 0.0906, 0.5391], ["O", 0.7626, 0.4361, 0.7919], ["Hf", 0.3801, 0.4226, 0.7364], ["N", 0.4548, 0.0786, 0.7028], ["O", 0.7538, 0.8733, 0.6545], ["O", 0.9419, 0.4348, 0.7175], ["O", 0.5507, 0.7059, 0.8415], ["O", 0.7467, 0.7664, 0.5808], ["Hf", 0.3449, 0.6846, 0.5788], ["Hf", 0.132, 0.1484, 0.6186], ["Hf", 0.4543, 0.3765, 0.5518], ["O", 0.6719, 0.1331, 0.6699], ["O", 0.678, 0.8972, 0.8728], ["O", 0.7109, 0.0445, 0.9539], ["N", 0.7788, 0.3196, 0.8668], ["O", 0.7159, 0.9001, 0.7395], ["N", 0.8341, 0.3346, 0.9757], ["N", 0.3283, 0.5849, 0.7691], ["Hf", 0.1857, 0.564, 0.8111], ["O", 0.2069, 0.5417, 0.5823], ["O", 0.2651, 0.7463, 0.5215], ["Zr", 0.5797, 0.4648, 0.6475], ["O", 0.6321, 0.1113, 0.4694], ["Hf", 0.2631, 0.4075, 0.6317], ["Hf", 0.8975, 0.8464, 0.7223], ["Hf", 0.887, 0.4613, 0.8474], ["O", 0.9949, 0.522, 0.9], ["O", 0.7574, 0.2812, 0.5067], ["O", 0.9749, 0.98, 0.5037], ["O", 0.1059, 0.6203, 0.4832]]}, "definitions": "The barrier for holes is the channel's valence edge less the insulator's, and that for electrons is the insulator's conduction edge less the channel's. By our own rule, the glass's valence edge passes over one filled level for every 20 anions, which in oxides usually puts it 0.2 to 0.7 eV under the highest, and with nitrogen can put it further. Its conduction edge passes over up to as many empty levels that are spread over fewer than ten atoms.", "run_times": ["r²SCAN and HSE06 on the channel's crystal in our DFT code (8 atoms): 26 s on 16 vCPUs (Intel Xeon).", "melt, quench and vibrations of the glass with PET-MAD, 6 runs (99 atoms): 2,174 to 2,354 s each on 4 vCPUs (AMD EPYC).", "r²SCAN relaxation of the glass in our DFT code, 6 runs (99 atoms): 204 to 895 s each on 16 vCPUs (AMD EPYC, Intel Xeon).", "levels of the glass in our DFT code, once with HSE06 and twice with dielectric-dependent PBE0, 6 runs (99 atoms): 381 to 1,133 s each on 16 vCPUs (AMD EPYC, Intel Xeon).", "melt and quench of the insulator on the channel with PET-MAD, 10 runs (215 atoms): 589 to 1,355 s each on 16 vCPUs (AMD EPYC, Intel Xeon).", "r²SCAN relaxation of the stack in our DFT code, 10 runs (215 atoms): 275 to 471 s each on 16 vCPUs (Intel Xeon)."]}